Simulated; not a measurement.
{"formula": "Sr3Au3Zn2", "space_group": "Cmcm", "property": "plasma frequency and Fermi velocity", "method": {"name": "r²SCAN", "program": "The DFT code and BoltzTraP2 26.3.1", "known_error": "In our tests on 28 metals, its plasma frequencies missed the measured ones by 13% in the median and were mostly too high, most of all in the magnets Fe and FeSn, at 1.7 and 2.6 times the measured."}, "notes": ["BoltzTraP2 interpolated the bands from 4940 irreducible k-points. The sums over the Fermi surface are at 300 K, without spin–orbit coupling. The plasma frequency is Drude's, unscreened. All electrons are taken to have one mean free path λ, which isn't calculated. Correlations that make electrons heavier are left out."], "structure": {"cell": {"a": 4.592, "b": 11.318, "c": 15.583}, "sites": [["Sr", "4c", 0, 0.1231, 0.25], ["Sr", "8f", 0, 0.4108, 0.1044], ["Au", "4c", 0, 0.8224, 0.25], ["Au", "8f", 0, 0.1216, 0.0416], ["Zn", "8f", 0, 0.2902, 0.5954]], "relaxed_in": "r²SCAN", "starting_structure": "a calculated one from the Alexandria database"}, "values": {"plasma_frequency_eV": 3.23, "rms_fermi_velocity_1e5_m_per_s": 4.17, "resistivity_times_mean_free_path_1e-16_ohm_m2": 21.9, "lowest_plasma_frequency_eV": 2.49, "highest_plasma_frequency_eV": 3.75, "resistivity_times_mean_free_path_along_best_axis_1e-16_ohm_m2": 16.9, "resistivity_times_mean_free_path_along_worst_axis_1e-16_ohm_m2": 31.9}, "ground_state": {"method": "r²SCAN", "program": "dft", "energy_above_hull_meV_per_atom": 15, "magnetic_order": "none"}, "notes_on_the_results": {"notes": ["The plasma frequency is 3.75 eV along a, 3.32 along c and 2.49 along b, with a root mean square of 3.23. On their own k-mesh, these sums have 0.58 states per eV and atom at the Fermi level.", "The resistivity times λ is 16.9 × 10⁻¹⁶ Ω m² along a, 21.5 along c and 31.9 along b, with a harmonic mean of 21.9."]}, "run_times": {"this_property": ["r²SCAN single point with band energies, 17 runs (16 atoms, 120 k-points): from 15 s (bands at 50 k-points) to 89 s (bands at 863 k-points) on 16 vCPUs (AMD EPYC), summing to 17 min.", "BoltzTraP2, band interpolation and Boltzmann transport, 5 runs (16 atoms, 8 bands): from 3 s (50 irreducible k-points) to 19 s (1,725 irreducible k-points) on 4 vCPUs (Intel Xeon), summing to 37 s.", "BoltzTraP2, band interpolation and Boltzmann transport (16 atoms, 8 bands, 4,940 irreducible k-points): 2.7 min on 32 vCPUs (AMD EPYC).", "Together these used 6.0 vCPU-hours."]}}